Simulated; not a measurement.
{"formula": "ZnGeAs2", "space_group": "I-42d", "property": "sound speeds, the Debye temperature, and rough estimates of the thermal conductivity", "method": {"name": "Christoffel's equation for sound, starting from the crystal as relaxed in revTPSS", "program": "VASP 6.6.1", "run_in": "revTPSS", "by_quantity": ["Debye temperature, longitudinal speed of sound, transverse speed of sound: revTPSS, from the elastic constants"], "in_general": "The elastic constants, from strained cells in the ground state's own method, give the speeds and the Debye temperature. Cahill's model gives the conductivity of a glass, and Slack's formula a rough one for the crystal, with no scattering calculated and the anharmonicity guessed from Poisson's ratio. In our test on 51 measured crystals, with r²SCAN's elastic constants, Slack's was typically off by a factor of 2.6, either way. The ground state's own program gives the stresses. Our own scripts fit the elastic constants to them, and apply the published formulas."}, "values": {"longitudinal_sound_speed_of_a_polycrystal_in_km/s": 4.69, "shear_sound_speed_of_a_polycrystal_in_km/s": 2.71, "Debye_mean_of_the_sound_speeds_in_km/s": 2.99, "highest_sound_speed_in_any_direction_in_km/s": 5.0, "lowest_sound_speed_in_any_direction_in_km/s": 2.22, "acoustic_impedance_of_a_polycrystal_in_MRayl": 24.9, "Debye_temperature_from_the_elastic_constants_in_K": 314, "least_lattice_thermal_conductivity_at_300_K_by_Cahill's_model_in_W/(m_K)": 0.66, "lattice_thermal_conductivity_at_300_K_by_Slack's_formula_in_W/(m_K)": 7.5}, "structure": {"cell": {"a": 5.677, "c": 11.207}, "sites": [["Zn", "4a", 0, 0, 0], ["Ge", "4b", 0, 0, 0.5], ["As", "8d", 0.2503, 0.25, 0.125]], "relaxed_in": "revTPSS", "starting_structure": "a measured one from the Crystallography Open Database"}, "notes_on_the_results": {"notes": ["Sound, from the elastic constants by VASP's revTPSS: in a polycrystal 4.69 km/s lengthwise and 2.71 in shear, from a bulk modulus of 64.8 GPa, a shear modulus of 38.9 GPa and a density of 5.29 g/cm³. Its acoustic impedance is 24.9 MRayl.", "The three waves' speeds in km/s are 4.35, 3.10 and 3.07 along a; 4.33, 3.10 and 3.10 along c. Over all directions they range from 2.22 to 5.00.", "Debye temperature: 314 K, from a mean speed of 2.99 km/s, which is over the single crystal's directions and weights the slowest waves most.", "Cahill's model gives 0.66 W/(m K) at 300 K for the conductivity that its lattice would have as a glass, which is roughly the least that it could have.", "Slack's formula gives 7.5 W/(m K) at 300 K, for 8 atoms in the primitive cell and a Grüneisen parameter of 1.50, which is only guessed from Poisson's ratio, 0.25. No scattering of phonons was calculated."]}, "run_times": {"this_calculation": ["The learned potential PET-OMat, finite-difference Hessian to precondition DFT's relaxation, 4 runs (8 atoms): 8 to 9 s each on 4 vCPUs (AMD EPYC), summing to 35 s.", "VASP, revTPSS relaxation in a fixed cell for the elastic constants, 4 runs (8 atoms, 12×12×12 k-mesh, 3 steps): 11 to 35 min each on 32 vCPUs, summing to 88 min.", "Together these used 47 vCPU-hours."]}}